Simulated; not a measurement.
{"formula": "CsPu(PO4)2", "space_group": "P-3", "property": "relaxed structure and formation energy", "method": {"name": "r²SCAN", "program": "dft", "known_error": "On compounds of Pa to Cm in our tests, with or without rVV10, it missed over 50 measured formation enthalpies by 0.07 to 0.08 eV per atom and 147 volumes by 2.2% on average."}, "notes": ["A learned potential took the relaxation's first steps, and DFT finished it. No distortion of lower symmetry was looked for, except any that an order of spins or orbitals brings, so the crystal may be unstable against one.", "The values with spin–orbit coupling rest on a further run, with no atom moved and the spins started along c. All the others leave it out. With Pa to Cm we haven't tested the coupling's effect on the formation energy against measurement, and it can differ much between functionals and between programs.", "The hull is built from a list of measured and predicted phases of these elements, in the same method. Most of those were relaxed by a learned potential and then loosely by DFT, which in a few left the potential's cell as it was.", "In our tests the cohesive energies of Th to Cm missed by up to 1 eV per atom.", "The density takes Pu's mass number as 244.", "A label such as O1 counts that element's sites, in the structure's order.", "Our list of phases has no other structure of this formula, so none was compared.", "A partly filled 5f shell has several states in r²SCAN, and a calculation can end in one that is up to 0.1 eV per atom above the lowest, with another gap and another ranking of the magnetic orders.", "The moments on plutonium are the spins alone, without the orbital moment, which opposes the spin and is usually as large or larger. The real moments on plutonium, and their order, may be quite different, or they may vanish.", "Plutonium has no stable isotope, so this crystal is radioactive.", "r²SCAN can choose the wrong magnetic order, or give one to a crystal that really has none."], "structure": {"cell": {"a": 5.117, "c": 9.217}, "sites": [["Cs", "1a", 0, 0, 0], ["Pu", "1b", 0, 0, 0.5], ["P", "2d", "1/3", "2/3", 0.2954], ["O", "2d", "1/3", "2/3", 0.1346], ["O", "6g", 0.0746, 0.3649, 0.36]], "relaxed_in": "r²SCAN", "before_relaxation": {"source": "a calculated one from the Alexandria database", "space_group": "P-3", "cell": {"a": 5.3, "c": 9.245}, "sites": [["Cs", "1a", 0, 0, 0], ["Pu", "1b", 0, 0, 0.5], ["P", "2d", "1/3", "2/3", 0.297], ["O", "2d", "1/3", "2/3", 0.1349], ["O", "6g", 0.0989, 0.3643, 0.3615]]}}, "values": {"formation_energy_eV_per_atom": -2.613, "energy_above_hull_meV_per_atom": 38, "cohesive_energy_eV_per_atom": 5.4, "band_gap_eV": 0.95, "gap_is_direct": false, "least_direct_gap_eV": 0.98, "density_g_per_cm3": 4.5, "volume_Å3_per_atom": 17.41, "magnetic_order": "ferromagnetic", "kind_of_order_is_decided_in_this_method": true, "net_moment_μB_per_formula_unit": 3.0, "formation_energy_with_spin_orbit_eV_per_atom": -2.642, "band_gap_with_spin_orbit_eV": 0.96, "dimensions_of_bonding": 3, "is_polar": false, "nearest_neighbours_Å": {"P–O": 1.48, "Pu–O": 2.14, "Cs–O": 3.2}, "neighbours": {"Cs": "12 O (6 at 3.20 and 6 at 3.73 Å)", "Pu": "6 O at 2.14 Å [PuO₆ octahedron]", "P": "4 O (1 at 1.48 and 3 at 1.56 Å)", "O1": "1 P at 1.48 Å and 3 Cs at 3.20 Å", "O2": "1 P at 1.56 Å, 1 Pu at 2.14 Å and 1 Cs at 3.73 Å"}, "shortest_distances_of_other_pairs_Å": {"Cs–P": 4.02}, "lowest_mixture_of_other_formulas": [{"formula": "PuO(PO4)", "space_group": "P-1", "share_of_atoms": 0.583, "formation_energy_eV_per_atom": -2.793, "structure_is_by_analogy": true}, {"formula": "CsPO3", "space_group": "P2_1/c", "share_of_atoms": 0.417, "formation_energy_eV_per_atom": -2.452, "structure_is_from": "the Materials Project"}], "energy_above_that_mixture_meV_per_atom": 38}, "notes_on_the_results": {"notes": ["Through its 6 O, Pu shares corners with 6 P. Through its 4 O, P shares corners with 3 Pu. That count leaves out Cs.", "The formation energy is relative to bcc Cs, distorted δ-Pu (not its usual form, antiferromagnetic in r²SCAN, unlike the real metal), black P (measured enthalpies usually start from red P or else from white P, which lies higher) and O₂ molecules.", "The band gap is indirect, from Γ to a point near k = (0.64, −0.32, 0.39). Both edges of the gap belong to the majority spin. The least direct gap within one spin lies at M. r²SCAN puts the filled 5f levels of plutonium too high and the empty ones too low, so the real gap may be much wider than r²SCAN's, as it was by 1.5 to 2 eV in our tests of three dioxides. Here k is in the reciprocal axes of the conventional cell."]}, "run_times": {"relaxation_and_ground_state": ["The learned potential PET-OMat, first guess at the structure, which DFT may not use (12 atoms): 11 s on 4 vCPUs (AMD EPYC).", "r²SCAN single point, 5 runs (12 atoms): from 10 s (75 k-points, light settings) to 35 s (96 k-points, spin-polarised, light settings) on 4 vCPUs (Intel Xeon), summing to 2.2 min.", "r²SCAN single point, 12 runs (spin-polarised): from 9 s (12 atoms, 256 k-points) to 6.7 min (48 atoms, 64 k-points) on 16 vCPUs, summing to 22 min.", "r²SCAN relaxation (12 atoms, 196 k-points, spin-polarised, 10 steps): 3.5 min on 16 vCPUs (AMD EPYC).", "r²SCAN single point with band energies, 2 runs (12 atoms, 256 k-points, spin-polarised): 44 s (bands at 105 k-points) and 46 s (bands at 19 k-points) on 16 vCPUs (Intel Xeon).", "r²SCAN single point with band energies (12 atoms, 75 k-points, bands at 13 k-points, spin-polarised): 44 s on 4 vCPUs (Intel Xeon).", "r²SCAN+SOC single point with band energies (12 atoms, 75 k-points, bands at 13 k-points): 29 s on 16 vCPUs (AMD EPYC).", "Together these used 7.5 vCPU-hours."]}}